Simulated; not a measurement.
{"formula": "SnO2", "space_group": "P4_2/mnm", "property": "surface energy and band edges", "of": {"face": "(1 0 1)", "termination": "O, with Sn at 0.81 Å beneath it as cut"}, "method": {"name": "r²SCAN on a slab, with HSE06 for the band edges that are marked so", "program": "dft", "known_error": "In our tests on ten faces, ionisation energies were on average 0.4 eV off in HSE06 and 0.8 in r²SCAN, and up to 1.1 and 1.7 too low (MgO), and seven faces' affinities 0.3 and 0.4 eV off on average, and up to 0.9 and 1.2; the surface energy is untested."}, "notes": ["The band edges are the crystal's own, and leave out the face's states in the gap.", "The cut breaks 14.7 Sn–O (2.07 Å) bonds per nm², for the two new faces together.", "The slab is bare and stoichiometric. A learned potential (PET-OMat) chose its cut and starting positions, from which r²SCAN relaxed it, with its middle held. A reconstruction may have been missed.", "The values leave out spin–orbit coupling.", "The remaining notes are on the crystal's structure and ground state.", "The gap of an oxide of Zn, Cd, In or tetravalent Sn in r²SCAN is often half the real one."], "structure": {"cell": {"a": 4.76, "c": 3.201}, "sites": [["Sn", "2a", 0, 0, 0], ["O", "4f", 0.3059, 0.3059, 0]], "relaxed_in": "r²SCAN", "starting_structure": "a measured one from the Crystallography Open Database", "slab": {"atoms": 42, "thickness_A": 18.6, "surface_cell": {"a": 4.76, "b": 5.74, "gamma": 90.0}}}, "values": {"surface_energy_J_per_m2": 1.75, "ionisation_energy_eV": 7.76, "electron_affinity_eV": 6.0, "ionisation_energy_hse06_eV": 8.63, "electron_affinity_hse06_eV": 5.78, "gap_at_face_eV": 1.33, "filled_surface_states_above_valence_top_eV": 0.26, "empty_surface_states_below_conduction_bottom_eV": 0.17, "tensile_surface_stress_averaged_over_directions_N_per_m": 2.9, "outer_atoms_move_out_from_slab_middle_A": {"O": 0.02}}, "measured": ["Measured on SnO2 (P42/mnm): electron affinity 4.9 eV.", "Measured on SnO2 (P42/mnm): electron affinity 4.8 eV.", "Measured on SnO2 (P42/mnm): electron affinity 4.5 eV.", "Measured on SnO2 (rutile, P42/mnm): ionisation energy 8.5 eV.", "Measured on SnO2 (P42/mnm): ionisation energy 7.9 eV (valence band maximum relative to vacuum).", "Measured on SnO2 (P42/mnm): ionisation energy 8.6 eV."], "ground_state": {"method": "r²SCAN", "program": "dft", "energy_above_hull_meV_per_atom": 0, "magnetic_order": "none"}, "run_times": {"this_property": ["The learned potential PET-OMat, screening and relaxations of candidate slabs, 3 runs (at most 128 atoms): from 26 s (1 face) to 3.6 min (13 faces) on 16 vCPUs, summing to 5.1 min.", "r²SCAN relaxation in a fixed cell (30 atoms, 15 k-points, cell with vacuum, 4 steps): 5 s on one H100 GPU.", "r²SCAN relaxation in a fixed cell, 4 runs (cell with vacuum): from 25 s (30 atoms, 12 k-points, 3 steps) to 84 s (42 atoms, 12 k-points, 4 steps) on 16 vCPUs, summing to 4.3 min.", "r²SCAN relaxation in a fixed cell (18 atoms, 20 k-points, cell with vacuum, 4 steps): 45 s on 4 vCPUs (AMD EPYC).", "r²SCAN single point, 11 runs: from 3 s (6 atoms, 168 k-points) to 54 s (42 atoms, 21 k-points, cell with vacuum) on 4 vCPUs, summing to 4.2 min.", "r²SCAN single point (42 atoms, 20 k-points, cell with vacuum): 11 s on 16 vCPUs (AMD EPYC).", "r²SCAN single point with band energies, 3 runs (cell with vacuum): from 21 s (42 atoms, 21 k-points, bands at 28 k-points) to 66 s (30 atoms, 35 k-points, bands at 37 k-points) on 16 vCPUs, summing to 2.4 min.", "r²SCAN single point with band energies, 2 runs (6 atoms, bands at 1 k-point): 2 s (175 k-points) and 2 s (108 k-points) on 4 vCPUs (AMD EPYC).", "HSE06 single point, 4 runs: from 29 s (18 atoms, 12 k-points, cell with vacuum) to 2.6 min (30 atoms, 9 k-points, cell with vacuum) on 16 vCPUs, summing to 5.1 min.", "Together these used 4.9 vCPU-hours and 5 s of an H100.", "These runs were for 3 cuts of its faces together."]}}